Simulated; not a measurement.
{"material": "amorphous Si₃₃Se₆₇", "family": "selector and phase-change alloys", "design": {"base": "Se", "second": "Si", "second_percent": 33, "third": null, "third_percent": 0, "fourth": null, "fourth_percent": 0}, "nominal_atomic_percent": {"Se": 67.0, "Si": 33.0}, "method": "One cell of this glass, which learned potentials quenched from the melt and DFT then relaxed. One cell's values scatter about the glass's. The melts were cooled under a load, which was chosen to bring six trial glasses near their measured densities. So fast a quench leaves more disorder than a real glass has, and the composition may really crystallise or unmix. VASP then calculated the cells in r²SCAN+rVV10 at one k-point, without spin. A cell counts as relaxed if no force is over 0.15 eV/Å. A learned potential proposes how the ions follow a strain or a field, and directions in which it slides are pinned. That can leave one cell's modulus a fifth too high. The moduli are Voigt's averages, an upper bound. Neighbours are counted within 0.4 Å of the sum of their covalent radii but not across four-membered rings, and their means are over the atoms. The mean bond length averages each kind of bond's median. The formation energy is from the elements' crystals and molecules, whose runs had their own cutoff and k-meshes, with no correction. The electrons' responses are plain r²SCAN's. The spectrum is of independent electrons on a finer mesh, with the empty bands raised by HSE06's shift. Tauc's line is fitted where α is 100,000 to 400,000 per cm. The index is at 1550 nm, from that spectrum alone. The index leaves out the defects' absorption, below the Tauc gap or under 0.25 eV in r²SCAN. A nearly gapless cell's index can be a fifth from the others'.", "check_against_measurements": {"summary": "Against measurements on chalcogenide films and glasses, this method's mean error, and its root-mean-square error in a change, were: density 3% low and 4% (32 cases, and 1 with no value); Young's modulus 14% low and 20% (32 cases); index 7% high and 11% (18 cases); dielectric constant κ 4% high and 24% (8 cases, and 2 with no value); Tauc gap 22% low and 29% (27 cases). Over amorphous materials of all sorts, they were 1% high and 2% for 50 bond lengths, and 1% high and 13% for 53 coordination numbers. Between like materials the Tauc gap did no better than predicting no change. There were too few cases to judge dielectric constant κ. No formation energy or thermal conductivity was compared.", "properties": {"density": {"bar": "met", "least_change_taken_as_resolved": "10%"}, "Young's modulus": {"bar": "missed, with an error in a change of 20%, against a bar of 13% and 44% for predicting no change", "least_change_taken_as_resolved": "22%"}, "refractive index": {"bar": "missed, with an error in a change of 11%, against a bar of 3.5% and 22% for predicting no change", "least_change_taken_as_resolved": "13%"}, "mean bond length": {"bar": "missed, with an error in a change of 2.7% among films, against a bar of 2% and 22% for predicting no change", "least_change_taken_as_resolved": "4%"}, "mean coordination number": {"bar": "missed, with an error in a change of 13% (15% among films), against a bar of 10% and 69% for predicting no change", "least_change_taken_as_resolved": "17%"}}, "failed": {"Tauc gap, between like materials": "an error in a change of 29%, against a bar of 9% and 24% for predicting no change"}}, "atoms_in_the_cell": {"Se": 67, "Si": 33}, "density_g_per_cm3": 3.304, "youngs_modulus_gpa": 10.507, "mean_coordination": 2.68, "mean_bond_length_angstrom": 2.292, "formation_energy_ev_per_atom": -0.373, "static_dielectric_constant": 5.839, "refractive_index": 2.111, "tauc_gap_ev": 2.735, "bulk_modulus_gpa": 10.386, "shear_modulus_gpa": 3.946, "electronic_dielectric_constant": 4.507, "hse06_gap_between_levels_at_gamma_ev": 1.616, "failures": [], "structure_from_the_learned_potential": {"cubic_cell_side_angstrom": 14.549, "positions_angstrom": {"Se": [[5.782, 13.333, 3.358], [1.926, 7.156, 8.564], [12.621, 6.883, 5.69], [0.699, 0.638, 10.471], [2.165, 0.559, 3.848], [5.54, 2.553, 3.158], [5.601, 13.136, 8.529], [2.245, 8.838, 0.242], [1.998, 12.272, 8.945], [4.584, 0.574, 11.32], [7.82, 1.437, 9.479], [12.016, 6.499, 12.432], [1.665, 7.176, 4.724], [7.209, 4.475, 5.739], [10.088, 3.66, 11.101], [10.016, 9.18, 6.631], [2.18, 12.412, 12.602], [7.683, 1.584, 13.278], [1.546, 12.485, 1.502], [14.396, 14.548, 6.845], [8.524, 11.793, 1.346], [11.018, 9.348, 2.972], [4.319, 3.476, 13.751], [10.474, 4.301, 7.293], [13.686, 10.311, 7.023], [13.585, 6.053, 1.486], [13.475, 11.78, 10.765], [14.525, 9.63, 3.313], [10.881, 14.412, 11.13], [4.683, 8.303, 6.13], [9.36, 5.389, 5.497], [3.784, 4.748, 6.795], [3.142, 1.084, 7.516], [12.52, 11.777, 5.578], [10.35, 10.466, 10.365], [5.878, 9.668, 0.109], [12.27, 12.882, 2.434], [12.227, 7.506, 9.127], [7.713, 0.73, 5.839], [7.253, 9.864, 8.331], [7.584, 12.568, 11.359], [5.601, 6.83, 8.975], [0.837, 3.364, 5.478], [4.562, 6.952, 2.462], [13.856, 10.455, 14.241], [7.743, 8.236, 11.524], [6.967, 6.11, 0.358], [4.785, 0.078, 0.316], [7.571, 8.724, 3.286], [10.578, 4.28, 0.229], [13.517, 2.287, 2.39], [13.639, 4.086, 8.256], [2.112, 3.874, 1.99], [14.192, 3.668, 13.532], [9.541, 12.892, 8.01], [12.866, 3.323, 6.129], [13.611, 14.232, 13.667], [3.229, 3.957, 10.312], [9.486, 8.427, 14.518], [8.88, 11.885, 4.962], [9.242, 2.658, 3.103], [10.839, 11.627, 13.447], [10.2, 0.392, 0.638], [4.631, 10.129, 10.815], [3.731, 10.282, 3.259], [6.868, 4.718, 11.182], [4.161, 6.902, 12.417]], "Si": [[6.25, 11.305, 9.736], [9.409, 10.618, 8.269], [0.867, 10.306, 1.328], [0.898, 12.93, 10.822], [12.174, 8.62, 7.122], [12.27, 5.786, 7.642], [7.997, 2.775, 11.37], [3.642, 8.196, 4.135], [6.182, 0.631, 2.06], [1.529, 1.177, 5.94], [5.555, 7.962, 10.954], [0.447, 12.421, 14.073], [12.286, 12.997, 12.301], [1.007, 2.44, 3.341], [7.432, 2.564, 4.464], [6.423, 14.377, 10.245], [10.095, 5.268, 12.78], [7.476, 8.255, 1.026], [4.686, 4.716, 11.884], [2.955, 6.871, 6.543], [5.403, 1.532, 13.248], [8.587, 0.626, 2.27], [1.442, 14.422, 8.469], [3.634, 5.658, 8.877], [14.532, 3.999, 1.199], [12.581, 5.173, 14.18], [4.174, 8.97, 1.442], [8.381, 6.834, 13.26], [9.732, 12.67, 10.247], [9.037, 10.487, 3.145], [12.61, 10.878, 3.474], [7.913, 13.778, 4.076], [10.567, 12.709, 0.896]]}}, "structure_relaxed_by_dft": {"cubic_cell_side_angstrom": 14.62, "positions_angstrom": {"Se": [[5.948, 13.213, 3.257], [1.973, 7.374, 8.732], [12.326, 6.578, 5.652], [0.614, 0.74, 10.563], [1.791, 0.654, 3.937], [5.581, 2.355, 3.149], [5.662, 13.136, 8.623], [2.463, 8.984, 0.161], [1.901, 12.548, 8.846], [4.733, 0.637, 11.334], [7.996, 1.364, 9.513], [12.036, 6.519, 12.338], [1.688, 7.257, 4.817], [6.868, 4.18, 5.859], [10.178, 3.658, 11.098], [10.237, 9.307, 6.615], [2.282, 12.618, 12.559], [7.842, 1.561, 13.306], [1.646, 12.557, 1.435], [14.157, 0.356, 6.998], [8.741, 11.751, 1.367], [11.219, 9.341, 3.025], [4.468, 3.445, 13.851], [9.469, 5.825, 8.066], [13.97, 9.909, 6.788], [13.786, 6.184, 1.241], [13.625, 11.872, 10.819], [0.077, 9.56, 3.12], [10.984, 14.472, 11.197], [4.731, 8.324, 6.207], [8.62, 5.768, 5.898], [3.571, 4.817, 6.987], [2.889, 1.324, 7.497], [12.95, 11.669, 5.6], [10.536, 10.513, 10.408], [6.04, 9.716, 0.193], [12.475, 12.879, 2.427], [12.408, 7.374, 9.076], [7.751, 0.552, 5.846], [7.437, 9.858, 8.421], [7.689, 12.598, 11.408], [5.646, 6.808, 9.072], [0.566, 3.619, 5.395], [4.62, 7.012, 2.531], [14.116, 10.517, 14.127], [7.887, 8.216, 11.607], [7.097, 6.147, 0.423], [4.971, 14.609, 0.229], [7.777, 8.713, 3.34], [10.774, 4.271, 0.151], [13.569, 2.454, 2.16], [12.981, 3.766, 8.445], [2.136, 3.93, 1.945], [14.373, 3.778, 13.396], [9.664, 12.937, 8.062], [11.521, 3.165, 6.613], [13.74, 14.317, 13.727], [3.181, 4.094, 10.517], [9.643, 8.418, 14.58], [9.078, 11.908, 4.991], [9.294, 2.616, 3.197], [11.014, 11.677, 13.525], [10.334, 0.345, 0.701], [4.765, 10.124, 10.874], [3.797, 10.337, 3.313], [6.94, 4.666, 11.175], [4.36, 6.922, 12.574]], "Si": [[6.393, 11.304, 9.797], [9.601, 10.638, 8.306], [0.983, 10.374, 1.211], [0.927, 13.115, 10.811], [12.302, 8.343, 7.102], [11.683, 5.356, 7.514], [8.118, 2.742, 11.384], [3.678, 8.249, 4.219], [6.31, 0.498, 2.031], [1.198, 1.52, 5.965], [5.692, 7.962, 11.037], [0.57, 12.529, 14.052], [12.418, 13.075, 12.35], [0.87, 2.648, 3.364], [7.449, 2.428, 4.525], [6.555, 14.409, 10.284], [10.174, 5.235, 12.797], [7.648, 8.29, 1.075], [4.794, 4.718, 11.988], [2.925, 6.984, 6.679], [5.561, 1.516, 13.288], [8.715, 0.574, 2.32], [1.243, 0.092, 8.465], [3.587, 5.772, 9.034], [0.076, 4.081, 1.013], [12.736, 5.245, 14.077], [4.304, 9.033, 1.503], [8.503, 6.822, 13.356], [9.875, 12.704, 10.29], [9.247, 10.481, 3.202], [12.834, 10.873, 3.462], [8.029, 13.728, 4.077], [10.752, 12.729, 0.921]]}}, "run_times": ["melt and quench on a learned NEP in LAMMPS, and an anneal on PET-MAD-S 1.6, 6 runs (100 atoms): 668 to 1,056 s each on 4 vCPUs (AMD EPYC, Intel Xeon).", "r²SCAN+rVV10 relaxation in VASP, 6 runs (100 atoms): 309 to 1,628 s each on 16 vCPUs (AMD EPYC, Intel Xeon).", "r²SCAN response to a field in VASP, 4 runs (100 atoms): 985 to 1,423 s each on 16 vCPUs (AMD EPYC, Intel Xeon).", "r²SCAN+rVV10 force constants in VASP, 4 runs (100 atoms): 311 to 837 s each on 16 vCPUs (AMD EPYC, Intel Xeon).", "r²SCAN+rVV10 elastic constants in VASP, 4 runs (100 atoms): 772 to 1,144 s each on 16 vCPUs (Intel Xeon).", "HSE06 levels in VASP, 4 runs (100 atoms): 134 to 323 s each on 16 vCPUs (AMD EPYC, Intel Xeon).", "r²SCAN optical spectrum in VASP, 4 runs (100 atoms): 354 to 508 s each on 16 vCPUs (Intel Xeon).", "r²SCAN+rVV10 elastic constants in VASP, with no result, 2 runs: 882 to 1,124 s each on 16 vCPUs (AMD EPYC, Intel Xeon)."]}